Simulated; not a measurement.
{"formula": "Cr4GeSiC2", "space_group": "P-6m2", "property": "Bader charges", "method": {"name": "r²SCAN, with Bader's analysis of the density", "program": "our DFT code", "known_error": "In our tests on over 100 crystals, our DFT code's and VASP's mean charges of an element differed by 0.01 e in the median, and by about 0.3 e at most, in perchlorates, where our DFT code's match a calculation with all the electrons."}, "notes": ["Sites are numbered by element in the order of the structure's list, and are given only where an element's atoms differ by 0.05 e or more.", "A Bader charge is not an oxidation state: in a salt it's usually smaller, and in an alloy it also counts how the atoms share the space.", "Our own script averages the atoms' charges, and gives any maximum of the density on a bond between two like atoms of a non-metal or metalloid to those atoms.", "Electrons between the atoms, as in an electride, count as an atom's unless the density has a maximum there.", "The remaining notes are on the crystal's structure and ground state.", "r²SCAN puts the magnetic metals Cr, Fe and Co too low in energy beside many of their compounds, so one that has been made can seem unstable, most of all where that element is among its competing phases.", "r²SCAN can give a metal moments that are too large, or that the real one lacks, and can choose the wrong order."], "structure": {"cell": {"a": 2.96, "c": 11.92}, "sites": [["Cr", "2g", 0, 0, 0.3435], ["Cr", "2h", "1/3", "2/3", 0.1666], ["Ge", "1a", 0, 0, 0], ["Si", "1d", "1/3", "2/3", 0.5], ["C", "2i", "2/3", "1/3", 0.256]], "relaxed_in": "r²SCAN", "starting_structure": "a calculated one from the Open Quantum Materials Database"}, "values": {"mean_charges_e": {"Cr": 1.05, "Ge": -0.6, "Si": -0.5, "C": -1.55}, "charges_of_unlike_sites_e": {"Cr1": 1.01, "Cr2": 1.08}, "mean_basin_volumes_Å3": {"Cr": 9.1, "Ge": 17.8, "Si": 16.2, "C": 10.0}}, "ground_state": {"method": "r²SCAN", "program": "our DFT code", "energy_above_hull_meV_per_atom": 45, "magnetic_order": "ferrimagnetic"}, "run_times": {"this_property": ["Our DFT code, r²SCAN single point with Bader charges (8 atoms, 1,445 k-points, spin-polarised): 2.2 min on 4 vCPUs (Intel Xeon)."]}}